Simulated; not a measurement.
{"formula": "LuSeI", "space_group": "Pmmn", "property": "effective masses", "method": {"name": "r²SCAN+rVV10 without spin–orbit coupling or phonons, as the bare bands' conductivity masses, averaged over each edge's carriers at 300 K", "program": "The DFT code and BoltzTraP2 26.3.1", "known_error": "In our tests against HSE06 with spin–orbit coupling, r²SCAN's mean masses were 8% off for the electrons of 12 semiconductors and 13% off for the holes of nine, which were mostly too light."}, "notes": ["The layers lie in the ab plane.", "A carrier's mass is the harmonic mean over directions.", "The distance to the next band is the least at one k-point, among the states within 0.1 eV of the edge.", "Spin–orbit coupling on its heavy atoms can change the masses markedly.", "The remaining notes are on the crystal's structure and ground state.", "The gap in r²SCAN+rVV10 is typically 20 to 30% too narrow, by our tests.", "With spin–orbit coupling a gap in r²SCAN+rVV10 is usually too narrow, so it needn't be nearer the real one than the gap without."], "values": {"electron_mass_mₑ": 0.65, "electron_masses_by_direction_mₑ": {"along a": 0.33, "along b": 1.2, "along c": 1.3}, "electron_mass_within_layers_mₑ": 0.52, "electron_density_of_states_mass_mₑ": 0.85, "effective_density_of_conduction_states_at_300_K_per_cm3": 2e+19, "conduction_bottom_at": "Γ", "distance_to_the_next_conduction_band_eV": 0.0, "hole_mass_mₑ": 0.62, "hole_masses_by_direction_mₑ": {"along a": 0.36, "along b": 0.72, "along c": 1.4}, "hole_mass_within_layers_mₑ": 0.48, "hole_density_of_states_mass_mₑ": 0.81, "effective_density_of_valence_states_at_300_K_per_cm3": 1.8e+19, "valence_top_at": "Γ", "distance_to_the_next_valence_band_eV": 0.04}, "structure": {"origin_choice": 2, "cell": {"a": 4.11, "b": 5.523, "c": 8.805}, "sites": [["Lu", "2a", 0.25, 0.25, 0.1227], ["Se", "2b", 0.25, 0.75, 0.0932], ["I", "2b", 0.25, 0.75, 0.6341]], "relaxed_in": "r²SCAN+rVV10", "starting_structure": "a calculated one, made by putting other elements into a structure from the Materials Project or the Crystallography Open Database and relaxing it with the learned potential PET-OMat"}, "ground_state": {"method": "r²SCAN+rVV10", "program": "dft", "energy_above_hull_meV_per_atom": 0, "magnetic_order": "none"}, "run_times": {"this_property": ["r²SCAN+rVV10 single point with band energies (6 atoms, 48 k-points, bands at 60 k-points): 22 s on 4 vCPUs (Intel Xeon).", "r²SCAN+rVV10 single point with band energies, 5 runs (6 atoms, 48 k-points): from 6 s (bands at 251 k-points) to 11 s (bands at 320 k-points) on 16 vCPUs, summing to 45 s.", "BoltzTraP2, band interpolation and Boltzmann transport (6 atoms, 5 bands, 730 irreducible k-points): 26 s on 4 vCPUs (AMD EPYC).", "Together these used 15 vCPU-minutes."]}}